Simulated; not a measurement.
{"formula": "Ca3Zn4P2", "space_group": "P-62m", "property": "electric field gradients and quadrupole couplings", "method": {"name": "r²SCAN", "program": "dft", "known_error": "In our tests on 74 crystals, 83 quadrupole couplings of various elements lay typically 10% from the measured ones, and within 25% four times in five, though small ones can be far off."}, "notes": ["The gradients are for atoms at rest. Vzz is the tensor's principal value of largest size. A coupling is the size of eQVzz/h, for the isotope's tabulated quadrupole moment Q (Stone, IAEA, INDC(NDS)-0833, 2021). A site's number counts its element's sites in the structure's order."], "caution": "Some of these results are doubtful; see the notes after them.", "values": {"sites": {"Ca": {"Vzz_1e21_V_per_m2": 0.99, "asymmetry": 0.1, "isotope": "43Ca", "quadrupole_coupling_size_MHz": 0.978, "highest_NQR_line_MHz": 0.209}, "Zn1": {"Vzz_1e21_V_per_m2": 0.86, "asymmetry": 0.0, "Vzz_axis": "along c", "isotope": "67Zn", "quadrupole_coupling_size_MHz": 2.54, "highest_NQR_line_MHz": 0.763}, "Zn2": {"Vzz_1e21_V_per_m2": -3.84, "asymmetry": 0.59, "Vzz_axis": "along c", "isotope": "67Zn", "quadrupole_coupling_size_MHz": 11.3, "highest_NQR_line_MHz": 3.2}, "P": {"Vzz_1e21_V_per_m2": -5.62, "asymmetry": 0.0}}}, "structure": {"cell": {"a": 6.955, "c": 4.135}, "sites": [["Ca", "3f", 0.4269, 0, 0], ["Zn", "1a", 0, 0, 0], ["Zn", "3g", 0.7674, 0, 0.5], ["P", "2d", "1/3", "2/3", 0.5]], "relaxed_in": "r²SCAN", "starting_structure": "a calculated one from the Open Quantum Materials Database"}, "ground_state": {"method": "r²SCAN", "program": "dft", "energy_above_hull_meV_per_atom": 73, "magnetic_order": "none"}, "notes_on_the_results": {"notes": ["At Zn1, a coarser mesh of k-points changes the gradient by 12%.", "At Ca and P, a coarser mesh of k-points may change the gradient by up to a quarter, or by 0.04 × 10²¹ V/m² where it is small."]}, "run_times": {"this_property": ["r²SCAN single point with electric field gradients (9 atoms, 2,880 k-points): 18 s on 16 vCPUs (AMD EPYC).", "r²SCAN single point with electric field gradients (9 atoms, 1,215 k-points): 22 s on 4 vCPUs (AMD EPYC).", "Together these used 6.3 vCPU-minutes."]}}